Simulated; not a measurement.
{"material": "amorphous C₄₃H₂₆B₂₃Si₈ at 2.093 g/cm³", "nominal_atomic_percent": {"B": 23.0, "C": 43.0, "H": 26.0, "Si": 8.0}, "how_its_cells_were_made": "Learned potentials (NEPs) cooled 6 melts of about 122 atoms (starting temperature 3500 to 4000 K) at 7.9 to 30 K/ps, at the stated density. Of several coolings of each, the amorphous one of lowest energy was annealed by the learned potential PET-MAD. The amorphous ones were 6 from the NEP fitted to PBEsol. VASP, in r²SCAN+rVV10 without spin, then relaxed each glass's atoms at 0 K. Springs hindered gas molecules from forming while it was hot. The density is an input. So fast a quench leaves far more dangling bonds than a real film has, and the composition may really crystallise or unmix.", "cell": "Number 5 of 6. One cell's values scatter about the glass's.", "atoms_in_the_cell": {"B": 28, "C": 53, "H": 32, "Si": 10}, "structure": {"method": "A learned potential's quench, last relaxed in r²SCAN+rVV10 by our DFT code.", "cubic_cell_side_angstrom": 9.979, "positions_angstrom": {"B": [[8.93, 0.55, 6.24], [9.02, 4.62, 5.06], [8.12, 2.54, 8.53], [3.52, 7.7, 3.32], [7.58, 3.34, 3.52], [7.28, 0.99, 4.36], [3.45, 8.41, 0.93], [2.19, 7.48, 5.58], [7.97, 7.26, 9.83], [5.12, 8.35, 1.2], [6.6, 3.12, 8.12], [4.48, 1.34, 2.29], [7.5, 9.55, 1.21], [6.96, 0.81, 7.62], [9.65, 2.4, 4.68], [5.55, 9.47, 9.19], [5.6, 2.92, 3.02], [4.5, 6.71, 5.69], [9.93, 4.38, 2.84], [6.0, 7.38, 2.34], [9.41, 1.07, 8.81], [9.34, 9.39, 0.66], [3.29, 1.8, 3.66], [8.62, 1.9, 1.09], [2.57, 9.59, 3.11], [5.09, 9.49, 3.73], [1.04, 6.6, 6.25], [8.3, 7.68, 2.43]], "C": [[7.23, 6.6, 2.61], [1.17, 2.46, 5.15], [7.66, 5.19, 5.44], [3.87, 0.38, 3.53], [9.84, 5.54, 6.16], [8.41, 6.35, 6.14], [6.45, 9.63, 4.45], [0.15, 9.76, 9.34], [8.4, 8.21, 0.95], [5.34, 1.04, 1.15], [4.1, 2.82, 2.91], [9.08, 3.6, 3.87], [2.5, 8.66, 6.61], [6.49, 4.58, 7.65], [9.22, 2.33, 9.68], [3.9, 5.32, 0.75], [6.73, 9.37, 8.19], [1.35, 4.99, 3.15], [8.8, 7.25, 8.46], [1.85, 7.48, 7.43], [3.37, 4.14, 9.87], [7.78, 6.71, 7.47], [4.02, 9.41, 8.58], [9.78, 6.34, 8.98], [2.09, 3.33, 0.3], [6.56, 4.12, 2.61], [1.35, 0.26, 3.81], [8.79, 0.49, 1.67], [6.98, 8.71, 5.34], [0.07, 5.02, 8.62], [1.71, 1.77, 3.84], [4.68, 7.54, 7.02], [2.79, 7.2, 8.63], [3.94, 8.91, 7.09], [8.5, 1.35, 7.55], [6.38, 4.61, 6.12], [5.92, 1.9, 7.35], [7.08, 5.64, 8.26], [1.69, 1.62, 6.3], [4.21, 6.72, 8.25], [6.97, 6.05, 9.71], [3.01, 8.55, 9.4], [5.27, 5.42, 5.33], [6.57, 2.32, 4.14], [5.99, 9.72, 0.73], [3.33, 6.96, 4.69], [8.78, 1.07, 4.77], [2.54, 8.26, 2.2], [4.94, 8.11, 2.95], [9.26, 8.16, 3.54], [9.36, 4.79, 1.44], [9.96, 4.62, 7.32], [9.72, 9.19, 6.37]], "H": [[1.51, 7.92, 2.09], [3.64, 0.46, 8.62], [4.41, 9.64, 6.42], [4.87, 1.68, 7.55], [4.18, 3.4, 9.8], [2.06, 9.05, 9.38], [4.34, 4.96, 1.68], [2.05, 4.36, 3.69], [3.19, 4.47, 8.85], [2.21, 2.87, 1.28], [3.1, 5.98, 4.25], [0.33, 6.74, 9.85], [1.22, 1.84, 7.27], [9.83, 5.77, 1.31], [5.67, 1.89, 0.55], [1.85, 5.37, 2.27], [1.15, 5.85, 3.8], [7.66, 9.13, 8.69], [4.35, 2.92, 5.61], [2.32, 6.46, 9.27], [3.58, 3.58, 2.35], [3.07, 5.96, 1.07], [7.88, 2.65, 1.62], [2.77, 1.76, 6.43], [0.28, 7.73, 3.42], [4.48, 4.75, 4.95], [4.18, 5.67, 7.95], [1.07, 0.26, 9.7], [0.13, 3.56, 7.11], [1.55, 3.48, 5.21], [1.27, 2.26, 2.96], [2.12, 2.46, 9.6]], "Si": [[7.49, 5.17, 1.39], [8.72, 8.06, 5.28], [6.44, 8.03, 6.96], [6.58, 5.51, 3.93], [0.18, 8.49, 7.97], [5.12, 6.59, 9.97], [5.83, 2.84, 5.73], [0.27, 3.84, 0.07], [1.38, 9.84, 5.75], [9.54, 0.02, 3.38]]}}, "density": {"method": "It's an input.", "g_per_cm3": 2.09}, "pressure": {"method": "The static pressure at that density, in r²SCAN+rVV10 by our DFT code.", "known_error": "It was within 1.5 GPa of VASP's in 19 films. It depends on the quench, and isn't a prediction of a deposited film's stress.", "gpa": 4.1}, "thermal_conductivity": {"method": "Calculated by the harmonic theory of Allen and Feldman, in r²SCAN+rVV10 without spin, by our plane-wave PAW DFT code. That relaxed the cell's atoms again at its volume, to 0.003 eV/Å, and found its force constants by perturbation theory, at 500 eV and the k-point (¼, ¼, ¼). They were interpolated to 4×4×4 wavevectors. The long-ranged forces of the Born charges are left out in this cell, where the filled and empty levels at that k-point, which may be a defect's, lie within 0.5 eV, and the levels there are smeared by 0.05 eV. A mode's diffusivity sums its couplings to the others by the heat flux, and we gave that sum's delta function a Gaussian's standard deviation of 2.2 meV, which is four spacings of the lower half of the modes. The modes have Bose–Einstein statistics, and the structure is frozen at every temperature. Anharmonicity, the long free paths of sound waves, any electrons' heat and a film's interfaces are left out.", "known_error": "It failed its check, and can read far too low. For 17 films of silicon nitride, silicon and carbon at room temperature, it gave a median 0.7 of the measured value, and 0.4 to 1.0 for eight in ten. It told them apart no better than one constant does. Hydrogenated silicon came out at a third of the measured value, and a bulk diamond-like carbon at under a tenth. Three carbon films read 0.8 to 1.5 at room temperature, and 0.4 to 0.9 at 100 K.", "cautions": ["Some of these results are doubtful; see the notes after them."], "at_300_k_w_per_m_k": 1.01, "along_x_y_and_z_at_300_k_w_per_m_k": [0.981, 0.903, 1.14], "by_temperature_w_per_m_k": {"100 K": 0.359, "150 K": 0.577, "200 K": 0.756, "250 K": 0.896, "300 K": 1.01, "400 K": 1.16, "500 K": 1.26, "600 K": 1.32}, "notes_on_the_results": {"cautions": ["In this cell, halving or doubling the Gaussian changes the value at 100 K by 15%."]}}, "run_times": ["r²SCAN+rVV10 relaxation, perturbation theory and Allen–Feldman sums in our DFT code (123 atoms): 499 s on 16 vCPUs (AMD EPYC)."]}